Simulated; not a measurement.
{"material": "Be(0001) on La₂SiO₅(−101) (X1 oxyorthosilicate structure)", "family": "metal films on ceramics with which they would react", "design": {"metal": "Be(0001)", "substrate": "La2SiO5(-101)"}, "interface": "Be(0001) on La₂SiO₅(−101) (X1 oxyorthosilicate structure)", "metal_structure": "hcp", "model": "A clean film on a clean face, at 0 K. It is strained to a common cell with at least six of its atoms to a layer, and never to a smaller one or a multiple of that, even where the two lattices match, so it usually meets the face at many different sites. The work of adhesion is the work to part them, or twice the metal's surface energy if that is less. The contact angle follows from it by the Young–Dupré equation.", "method": "r²SCAN+rVV10 with PAW at 450 eV, in the DFT code. The learned potential PET-MAD searched for the face's reconstruction and the film's placing, and DFT relaxed the lowest that it found, with the ceramic's lower half held and the film's outer layers rigid. There is no dipole correction. Each material's crystal and surface energy, and an insulator's band edges, were calculated once beforehand, and aren't among this design's timed runs.", "check_against_measurements": {"summary": "This method failed its check. On 45 pairs that would react, changes in the work of adhesion were 1.3 J/m² from those of liquid drops, mostly read at second hand, where 0.45 was allowed and predicting none gives 0.94. Under half of the large changes had the right sign. The drops' works were divided by 0.78, for temperature. A real drop lies on the products of its reaction, while this film lies on the unreacted crystal. The angle was not scored, and the height and any barrier are unchecked.", "properties": {}}, "work_of_adhesion_J_per_m2": 0.88, "work_to_part_J_per_m2": 0.88, "work_to_part_before_sides_relax_J_per_m2": 1.49, "work_to_part_by_PET_MAD_J_per_m2": 0.57, "given_back_as_sides_relax_J_per_m2": {"film": 0.38, "ceramic": 0.24}, "contact_angle_degrees": 124, "metal_surface_energy_J_per_m2": 1.99, "ceramic_surface_energy_mean_of_both_faces_J_per_m2": 0.92, "first_layer_above_highest_ceramic_atom_angstrom": 2.02, "first_layer_to_nearest_ceramic_atom": {"Be–O": {"least_angstrom": 1.53, "mean_angstrom": 3.09, "film_atoms": 32, "film_atoms_near_the_least": 4, "near_means_within_angstrom": 0.35}, "Be–La": {"least_angstrom": 3.21, "mean_angstrom": 3.75, "film_atoms": 32, "film_atoms_near_the_least": 10, "near_means_within_angstrom": 0.35}, "Be–Si": {"least_angstrom": 2.91, "mean_angstrom": 4.2, "film_atoms": 32, "film_atoms_near_the_least": 4, "near_means_within_angstrom": 0.35}}, "in_the_top_angstrom_of_a_cell_of_the_bare_face": "5 O and 2 La", "area_angstrom2": 144.9, "film_principal_strains": [0.0663, -0.0403], "angle_as_laid_between_film_shortest_in_plane_bond_and_face_shortest_repeat_degrees": 14.6, "k_mesh": [2, 2, 1], "electron_barrier_with_HSE06_edges_eV": 3.19, "ceramic_HSE06_gap_on_its_mesh_eV": 6.28, "barrier_range_over_the_middle_atoms_eV": 0.37, "barrier_definition": "The bulk's HSE06 conduction edge, lined up on the electrostatic potential at the slab's middle atoms, less the slab's r²SCAN+rVV10 Fermi level. The range is the span of those atoms' line-ups. That span is between single sites of a thin, relaxed slab, and isn't the mean's error. In 173 test designs the innermost atoms alone moved the mean by at most about 0.25 eV.", "bulk_HSE06_and_r2SCAN_edges_seconds_on_16_CPUs": 377, "crystals": ["La₂SiO₅ is indexed in P21/c, with a = 9.288 Å, b = 7.463 Å, c = 7.031 Å, β = 108.5°, as DFT relaxed it. It started from the Materials Project's entry mp-5152, which PET-MAD relaxed first."], "structure_relaxed_by_PET_MAD": {"cell_angstrom": [[-9.705, 7.463, 0.0], [-9.705, -7.463, 0.0], [0.0, 0.0, 30.385]], "elements": ["O", "O", "O", "O", "O", "O", "O", "O", "O", "O", "La", "La", "La", "La", "Si", "Si", "Si", "Si", "La", "La", "La", "La", "O", "O", "O", "O", "O", "O", "O", "O", "O", "O", "O", "O", "O", "O", "O", "O", "O", "O", "O", "O", "La", "La", "La", "La", "Si", "Si", "Si", "Si", "La", "La", "La", "La", "O", "O", "O", "O", "O", "O", "O", "O", "O", "O", "O", "O", "O", "O", "O", "O", "O", "O", "O", "O", "La", "La", "La", "La", "Si", "Si", "Si", "Si", "La", "La", "La", "La", "O", "O", "O", "O", "O", "O", "O", "O", "O", "O", "O", "O", "O", "O", "O", "O", "O", "O", "O", "O", "La", "La", "La", "La", "Si", "Si", "Si", "Si", "La", "La", "La", "La", "O", "O", "O", "O", "O", "O", "O", "O", "O", "O", "Be", "Be", "Be", "Be", "Be", "Be", "Be", "Be", "Be", "Be", "Be", "Be", "Be", "Be", "Be", "Be", "Be", "Be", "Be", "Be", "Be", "Be", "Be", "Be", "Be", "Be", "Be", "Be", "Be", "Be", "Be", "Be", "Be", "Be", "Be", "Be", "Be", "Be", "Be", "Be", "Be", "Be", "Be", "Be", "Be", "Be", "Be", "Be", "Be", "Be", "Be", "Be", "Be", "Be", "Be", "Be", "Be", "Be", "Be", "Be", "Be", "Be", "Be", "Be", "Be", "Be", "Be", "Be", "Be", "Be", "Be", "Be", "Be", "Be", "Be", "Be", "Be", "Be", "Be", "Be", "Be", "Be", "Be", "Be", "Be", "Be", "Be", "Be", "Be", "Be", "Be", "Be", "Be", "Be", "Be", "Be", "Be", "Be", "Be", "Be", "Be", "Be", "Be", "Be", "Be", "Be", "Be", "Be", "Be", "Be", "Be", "Be", "Be", "Be", "Be", "Be", "Be", "Be", "Be", "Be", "Be", "Be", "Be", "Be", "Be", "Be", "Be", "Be"], "positions_angstrom": [[-1.15, 0.616, 5.5], [-10.854, 0.616, 5.5], [-14.304, -3.569, 5.762], [-14.304, 3.894, 5.762], [-7.136, 2.738, 5.928], [-7.136, -4.725, 5.928], [-12.169, -1.864, 6.047], [-2.465, -1.864, 6.047], [-16.858, -0.92, 6.165], [-7.154, -0.92, 6.165], [-12.216, -4.778, 6.361], [-12.216, 2.685, 6.361], [-8.574, 0.905, 6.425], [-8.574, -6.558, 6.425], [-11.404, -0.537, 6.542], [-1.699, -0.537, 6.542], [-5.698, 3.066, 6.633], [-15.403, 3.066, 6.633], [-8.412, 4.7, 6.858], [-8.412, -2.763, 6.858], [-14.547, -1.312, 6.825], [-4.842, -1.312, 6.825], [-9.968, -4.585, 7.126], [-9.968, 2.878, 7.126], [-4.922, 1.775, 7.206], [-14.626, 1.775, 7.206], [-10.046, -0.945, 7.402], [-10.046, 6.518, 7.402], [-2.771, 0.322, 7.454], [-12.476, 0.322, 7.454], [-6.142, 4.211, 7.765], [-6.142, -3.252, 7.765], [-12.368, -4.26, 8.635], [-12.368, 3.203, 8.635], [-15.762, -0.319, 8.937], [-6.057, -0.319, 8.937], [-8.469, 0.986, 8.927], [-8.469, -6.477, 8.927], [-13.64, -1.86, 9.116], [-3.936, -1.86, 9.116], [-8.627, 4.664, 9.195], [-8.627, -2.799, 9.195], [-3.975, 1.092, 9.443], [-13.679, 1.092, 9.443], [-10.063, -4.665, 9.576], [-10.063, 2.798, 9.576], [-12.899, -3.145, 9.734], [-12.899, 4.318, 9.734], [-7.126, 0.577, 9.789], [-16.83, 0.577, 9.789], [-9.979, -0.926, 9.946], [-9.979, 6.537, 9.946], [-16.055, -2.574, 10.086], [-6.35, -2.574, 10.086], [-1.666, 0.945, 10.34], [-11.371, 0.945, 10.34], [-6.379, 1.868, 10.385], [-16.083, 1.868, 10.385], [-11.535, -2.76, 10.556], [-11.535, 4.703, 10.556], [-13.946, -4.008, 10.637], [-13.946, 3.455, 10.637], [-17.392, -0.508, 10.896], [-7.688, -0.508, 10.896], [-4.136, 0.537, 11.889], [-13.807, 0.49, 11.835], [-7.556, 4.005, 12.086], [-7.58, -3.433, 12.086], [-9.987, -4.7, 12.156], [-9.978, 2.795, 12.167], [-15.068, -1.904, 12.347], [-5.412, -1.858, 12.368], [-10.121, -0.926, 12.425], [-10.161, 6.551, 12.37], [-5.452, 2.608, 12.677], [-15.155, 2.574, 12.646], [-1.851, 0.963, 12.787], [-11.544, 0.973, 12.752], [-14.349, -0.601, 12.951], [-4.686, -0.568, 12.994], [-8.616, 3.157, 13.002], [-8.618, -4.325, 12.978], [-11.449, -2.766, 13.197], [-11.46, 4.716, 13.182], [-17.58, -1.078, 13.222], [-7.881, -1.085, 13.309], [-12.89, -4.617, 13.631], [-12.874, 2.846, 13.573], [-7.877, 1.858, 13.594], [-7.854, -5.615, 13.548], [-13.005, -0.949, 13.826], [-3.331, -0.934, 13.844], [-5.798, 0.272, 13.852], [-15.466, 0.277, 13.756], [-9.134, 4.306, 14.066], [-9.178, -3.222, 14.073], [-5.755, 3.274, 15.021], [-5.652, -4.385, 14.97], [-18.758, -0.28, 15.185], [-8.953, -0.238, 15.578], [-1.738, 0.997, 15.38], [-11.303, 1.05, 15.197], [-16.624, -1.719, 15.496], [-7.052, -2.084, 15.496], [-11.411, -2.754, 15.687], [-11.488, 4.745, 15.63], [-6.843, 1.28, 15.954], [-16.459, 1.028, 15.884], [-13.02, -4.613, 16.027], [-12.969, 2.807, 15.955], [-6.026, 4.533, 16.047], [-6.034, -3.195, 16.026], [-9.995, -6.758, 16.069], [-9.966, 0.916, 16.131], [-12.714, -0.805, 16.411], [-3.17, -0.836, 16.439], [-9.283, 4.789, 16.412], [-9.205, -2.965, 16.444], [-4.586, 0.968, 16.409], [-14.203, 0.88, 16.337], [-9.164, 2.3, 16.311], [-9.206, -5.398, 16.378], [-14.247, -2.544, 16.53], [-4.603, -2.662, 16.513], [-6.956, 3.811, 17.2], [-6.865, -4.097, 17.14], [-10.676, 0.408, 17.533], [-0.668, -0.314, 17.33], [-10.55, -5.322, 19.435], [-12.648, -4.728, 19.488], [-14.778, -4.079, 19.543], [-9.018, -3.756, 19.539], [-11.152, -3.074, 19.457], [-13.304, -2.413, 19.487], [-15.423, -1.684, 19.516], [-17.532, -0.981, 19.429], [-19.693, -0.275, 18.85], [-7.502, -2.09, 19.477], [-9.59, -1.542, 19.538], [-11.835, -0.844, 19.572], [-13.883, -0.064, 19.485], [-16.028, 0.613, 19.451], [-18.148, 1.396, 19.487], [-5.973, -0.518, 19.466], [-8.104, 0.137, 19.516], [-10.301, 0.797, 19.005], [-12.452, 1.62, 19.52], [-14.546, 2.293, 19.515], [-6.902, -4.332, 18.676], [-12.106, -7.017, 19.522], [-4.47, 1.131, 19.392], [-6.602, 1.723, 19.518], [-8.779, 2.496, 19.487], [-10.873, 3.282, 19.434], [-13.003, 3.886, 19.484], [-5.396, -2.797, 19.528], [-16.847, -3.43, 18.735], [-9.266, 4.779, 19.506], [-11.499, 5.498, 19.516], [-3.847, -1.187, 19.526], [-9.201, -5.066, 21.298], [-11.34, -4.374, 21.298], [-13.461, -3.717, 21.31], [-7.669, -3.44, 21.268], [-9.819, -2.771, 21.328], [-11.942, -2.082, 21.332], [-14.042, -1.337, 21.292], [-16.179, -0.66, 21.297], [-18.245, 0.084, 21.309], [-6.182, -1.798, 21.316], [-8.311, -1.129, 21.324], [-10.415, -0.409, 21.221], [-12.542, 0.296, 21.296], [-14.668, 0.993, 21.281], [-16.764, 1.733, 21.256], [-4.651, -0.162, 21.289], [-6.786, 0.48, 21.32], [-8.864, 1.228, 21.314], [-11.0, 1.917, 21.203], [-13.154, 2.616, 21.325], [-15.246, 3.356, 21.345], [-10.682, -6.708, 21.196], [-12.846, -5.998, 21.308], [-5.286, 2.132, 21.314], [-7.385, 2.892, 21.222], [-9.511, 3.555, 21.301], [-11.632, 4.244, 21.302], [-4.04, -2.486, 21.293], [-15.543, -2.972, 21.318], [-17.676, -2.274, 21.284], [-10.08, 5.89, 21.219], [-2.52, -0.862, 21.306], [-10.512, -5.41, 23.1], [-12.635, -4.711, 23.1], [-14.758, -4.011, 23.1], [-8.996, -3.778, 23.1], [-11.119, -3.078, 23.1], [-13.242, -2.378, 23.1], [-15.364, -1.679, 23.1], [-17.487, -0.979, 23.1], [-19.61, -0.28, 23.1], [-7.479, -2.145, 23.1], [-9.602, -1.446, 23.1], [-11.725, -0.746, 23.1], [-13.848, -0.046, 23.1], [-15.971, 0.653, 23.1], [-18.094, 1.353, 23.1], [-5.963, -0.513, 23.1], [-8.086, 0.187, 23.1], [-10.209, 0.886, 23.1], [-12.332, 1.586, 23.1], [-14.455, 2.286, 23.1], [-6.873, -4.478, 23.1], [-12.028, -7.043, 23.1], [-4.447, 1.12, 23.1], [-6.57, 1.819, 23.1], [-8.692, 2.519, 23.1], [-10.815, 3.219, 23.1], [-12.938, 3.918, 23.1], [-5.356, -2.845, 23.1], [-16.881, -3.311, 23.1], [-9.299, 4.851, 23.1], [-11.422, 5.551, 23.1], [-3.84, -1.212, 23.1], [-9.299, -5.099, 24.884], [-11.422, -4.4, 24.884], [-13.545, -3.7, 24.884], [-7.783, -3.467, 24.884], [-9.906, -2.767, 24.884], [-12.028, -2.068, 24.884], [-14.151, -1.368, 24.884], [-16.274, -0.668, 24.884], [-18.397, 0.031, 24.884], [-6.266, -1.834, 24.884], [-8.389, -1.135, 24.884], [-10.512, -0.435, 24.884], [-12.635, 0.265, 24.884], [-14.758, 0.964, 24.884], [-16.881, 1.664, 24.884], [-4.75, -0.202, 24.884], [-6.873, 0.498, 24.884], [-8.996, 1.198, 24.884], [-11.119, 1.897, 24.884], [-13.242, 2.597, 24.884], [-15.364, 3.296, 24.884], [-10.815, -6.732, 24.884], [-12.938, -6.032, 24.884], [-5.356, 2.13, 24.884], [-7.479, 2.83, 24.884], [-9.602, 3.53, 24.884], [-11.725, 4.229, 24.884], [-4.143, -2.534, 24.884], [-15.668, -3.0, 24.884], [-17.791, -2.301, 24.884], [-10.209, 5.862, 24.884], [-2.627, -0.902, 24.884]]}, "structure_relaxed_by_DFT": {"cell_angstrom": [[-9.705, 7.463, 0.0], [-9.705, -7.463, 0.0], [0.0, 0.0, 30.385]], "elements": ["O", "O", "O", "O", "O", "O", "O", "O", "O", "O", "La", "La", "La", "La", "Si", "Si", "Si", "Si", "La", "La", "La", "La", "O", "O", "O", "O", "O", "O", "O", "O", "O", "O", "O", "O", "O", "O", "O", "O", "O", "O", "O", "O", "La", "La", "La", "La", "Si", "Si", "Si", "Si", "La", "La", "La", "La", "O", "O", "O", "O", "O", "O", "O", "O", "O", "O", "O", "O", "O", "O", "O", "O", "O", "O", "O", "O", "La", "La", "La", "La", "Si", "Si", "Si", "Si", "La", "La", "La", "La", "O", "O", "O", "O", "O", "O", "O", "O", "O", "O", "O", "O", "O", "O", "O", "O", "O", "O", "O", "O", "La", "La", "La", "La", "Si", "Si", "Si", "Si", "La", "La", "La", "La", "O", "O", "O", "O", "O", "O", "O", "O", "O", "O", "Be", "Be", "Be", "Be", "Be", "Be", "Be", "Be", "Be", "Be", "Be", "Be", "Be", "Be", "Be", "Be", "Be", "Be", "Be", "Be", "Be", "Be", "Be", "Be", "Be", "Be", "Be", "Be", "Be", "Be", "Be", "Be", "Be", "Be", "Be", "Be", "Be", "Be", "Be", "Be", "Be", "Be", "Be", "Be", "Be", "Be", "Be", "Be", "Be", "Be", "Be", "Be", "Be", "Be", "Be", "Be", "Be", "Be", "Be", "Be", "Be", "Be", "Be", "Be", "Be", "Be", "Be", "Be", "Be", "Be", "Be", "Be", "Be", "Be", "Be", "Be", "Be", "Be", "Be", "Be", "Be", "Be", "Be", "Be", "Be", "Be", "Be", "Be", "Be", "Be", "Be", "Be", "Be", "Be", "Be", "Be", "Be", "Be", "Be", "Be", "Be", "Be", "Be", "Be", "Be", "Be", "Be", "Be", "Be", "Be", "Be", "Be", "Be", "Be", "Be", "Be", "Be", "Be", "Be", "Be", "Be", "Be", "Be", "Be", "Be", "Be", "Be", "Be"], "positions_angstrom": [[-1.15, 0.616, 5.5], [-10.854, 0.616, 5.5], [-14.304, -3.569, 5.762], [-14.304, 3.894, 5.762], [-7.136, 2.738, 5.928], [-7.136, -4.725, 5.928], [-12.169, -1.864, 6.047], [-2.465, -1.864, 6.047], [-16.858, -0.92, 6.165], [-7.154, -0.92, 6.165], [-12.216, -4.778, 6.361], [-12.216, 2.685, 6.361], [-8.574, 0.905, 6.425], [-8.574, -6.558, 6.425], [-11.404, -0.537, 6.542], [-1.699, -0.537, 6.542], [-5.698, 3.066, 6.633], [-15.403, 3.066, 6.633], [-8.412, 4.7, 6.858], [-8.412, -2.763, 6.858], [-14.547, -1.312, 6.825], [-4.842, -1.312, 6.825], [-9.968, -4.585, 7.126], [-9.968, 2.878, 7.126], [-4.922, 1.775, 7.206], [-14.626, 1.775, 7.206], [-10.046, -0.945, 7.402], [-10.046, 6.518, 7.402], [-2.771, 0.322, 7.454], [-12.476, 0.322, 7.454], [-6.142, 4.211, 7.765], [-6.142, -3.252, 7.765], [-12.368, -4.26, 8.635], [-12.368, 3.203, 8.635], [-15.762, -0.319, 8.937], [-6.057, -0.319, 8.937], [-8.469, 0.986, 8.927], [-8.469, -6.477, 8.927], [-13.64, -1.86, 9.116], [-3.936, -1.86, 9.116], [-8.627, 4.664, 9.195], [-8.627, -2.799, 9.195], [-3.975, 1.092, 9.443], [-13.679, 1.092, 9.443], [-10.063, -4.665, 9.576], [-10.063, 2.798, 9.576], [-12.899, -3.145, 9.734], [-12.899, 4.318, 9.734], [-7.126, 0.577, 9.789], [-16.83, 0.577, 9.789], [-9.979, -0.926, 9.946], [-9.979, 6.537, 9.946], [-16.055, -2.574, 10.086], [-6.35, -2.574, 10.086], [-1.666, 0.945, 10.34], [-11.371, 0.945, 10.34], [-6.379, 1.868, 10.385], [-16.083, 1.868, 10.385], [-11.535, -2.76, 10.556], [-11.535, 4.703, 10.556], [-13.946, -4.008, 10.637], [-13.946, 3.455, 10.637], [-17.392, -0.508, 10.896], [-7.688, -0.508, 10.896], [-4.143, 0.521, 11.877], [-13.814, 0.462, 11.822], [-7.563, 4.004, 12.063], [-7.572, -3.454, 12.085], [-9.981, -4.726, 12.146], [-9.978, 2.765, 12.158], [-15.095, -1.928, 12.362], [-5.434, -1.873, 12.374], [-10.126, -0.929, 12.412], [-10.166, 6.549, 12.356], [-5.461, 2.597, 12.653], [-15.168, 2.552, 12.63], [-1.861, 0.95, 12.766], [-11.559, 0.954, 12.732], [-14.351, -0.627, 12.944], [-4.689, -0.584, 12.982], [-8.612, 3.147, 12.979], [-8.613, -4.349, 12.971], [-11.435, -2.778, 13.163], [-11.453, 4.701, 13.143], [-17.569, -1.094, 13.208], [-7.865, -1.109, 13.293], [-12.895, -4.616, 13.604], [-12.88, 2.844, 13.545], [-7.843, 1.865, 13.574], [-7.84, -5.636, 13.544], [-13.003, -0.978, 13.815], [-3.328, -0.957, 13.826], [-5.787, 0.265, 13.855], [-15.456, 0.264, 13.757], [-9.137, 4.298, 14.041], [-9.18, -3.245, 14.063], [-5.754, 3.296, 15.015], [-5.656, -4.377, 14.969], [-18.769, -0.291, 15.145], [-8.928, -0.202, 15.475], [-1.739, 1.013, 15.343], [-11.325, 1.049, 15.171], [-16.634, -1.7, 15.523], [-7.064, -2.084, 15.509], [-11.42, -2.767, 15.68], [-11.501, 4.729, 15.616], [-6.846, 1.288, 15.919], [-16.456, 1.026, 15.861], [-13.047, -4.598, 15.965], [-12.994, 2.815, 15.898], [-6.04, 4.54, 16.055], [-6.046, -3.197, 16.035], [-9.996, -6.761, 16.02], [-9.962, 0.909, 16.06], [-12.71, -0.813, 16.396], [-3.181, -0.833, 16.395], [-9.297, 4.789, 16.362], [-9.212, -2.979, 16.424], [-4.593, 0.975, 16.415], [-14.204, 0.88, 16.369], [-9.189, 2.301, 16.288], [-9.183, -5.424, 16.372], [-14.272, -2.544, 16.582], [-4.618, -2.662, 16.545], [-6.999, 3.793, 17.182], [-6.877, -4.106, 17.151], [-10.614, 0.313, 17.45], [-0.677, -0.317, 17.286], [-10.591, -5.317, 19.489], [-12.703, -4.744, 19.554], [-14.886, -4.131, 19.655], [-9.045, -3.747, 19.599], [-11.202, -3.112, 19.525], [-13.406, -2.503, 19.537], [-15.578, -1.817, 19.63], [-17.721, -1.003, 19.552], [-19.792, -0.235, 18.8], [-7.533, -2.099, 19.533], [-9.639, -1.579, 19.582], [-11.944, -0.896, 19.66], [-14.032, -0.154, 19.55], [-16.162, 0.55, 19.537], [-18.215, 1.39, 19.568], [-5.999, -0.53, 19.53], [-8.171, 0.084, 19.586], [-10.394, 0.669, 18.925], [-12.55, 1.507, 19.598], [-14.695, 2.27, 19.608], [-6.968, -4.298, 18.687], [-12.134, -7.016, 19.592], [-4.512, 1.093, 19.447], [-6.668, 1.662, 19.577], [-8.87, 2.409, 19.581], [-10.985, 3.198, 19.483], [-13.102, 3.868, 19.532], [-5.453, -2.822, 19.627], [-16.903, -3.594, 18.709], [-9.354, 4.686, 19.567], [-11.562, 5.494, 19.584], [-3.888, -1.188, 19.58], [-9.117, -5.044, 21.385], [-11.302, -4.367, 21.373], [-13.427, -3.739, 21.393], [-7.568, -3.431, 21.292], [-9.783, -2.77, 21.402], [-11.904, -2.109, 21.419], [-13.959, -1.376, 21.371], [-16.033, -0.668, 21.372], [-18.064, 0.15, 21.381], [-6.106, -1.777, 21.391], [-8.293, -1.135, 21.398], [-10.376, -0.421, 21.261], [-12.465, 0.274, 21.402], [-14.543, 1.014, 21.348], [-16.624, 1.812, 21.248], [-4.59, -0.147, 21.371], [-6.75, 0.458, 21.393], [-8.777, 1.212, 21.415], [-10.902, 1.871, 21.241], [-12.996, 2.63, 21.383], [-15.089, 3.382, 21.436], [-10.56, -6.7, 21.203], [-12.779, -5.991, 21.391], [-5.247, 2.1, 21.4], [-7.3, 2.888, 21.261], [-9.412, 3.51, 21.389], [-11.476, 4.28, 21.371], [-3.912, -2.459, 21.35], [-15.451, -2.992, 21.453], [-17.536, -2.314, 21.27], [-9.912, 5.964, 21.208], [-2.412, -0.837, 21.383], [-10.506, -5.429, 23.182], [-12.629, -4.73, 23.182], [-14.752, -4.03, 23.182], [-8.99, -3.797, 23.182], [-11.113, -3.097, 23.182], [-13.236, -2.397, 23.182], [-15.359, -1.698, 23.182], [-17.482, -0.998, 23.182], [-19.604, -0.298, 23.182], [-7.474, -2.164, 23.182], [-9.596, -1.464, 23.182], [-11.719, -0.765, 23.182], [-13.842, -0.065, 23.182], [-15.965, 0.634, 23.182], [-18.088, 1.334, 23.182], [-5.957, -0.532, 23.182], [-8.08, 0.168, 23.182], [-10.203, 0.868, 23.182], [-12.326, 1.567, 23.182], [-14.449, 2.267, 23.182], [-6.867, -4.496, 23.182], [-12.023, -7.062, 23.182], [-4.441, 1.101, 23.182], [-6.564, 1.801, 23.182], [-8.687, 2.5, 23.182], [-10.81, 3.2, 23.182], [-12.932, 3.9, 23.182], [-5.351, -2.864, 23.182], [-16.875, -3.33, 23.182], [-9.293, 4.832, 23.182], [-11.416, 5.532, 23.182], [-3.834, -1.231, 23.182], [-9.293, -5.118, 24.967], [-11.416, -4.418, 24.967], [-13.539, -3.719, 24.967], [-7.777, -3.486, 24.967], [-9.9, -2.786, 24.967], [-12.023, -2.086, 24.967], [-14.146, -1.387, 24.967], [-16.268, -0.687, 24.967], [-18.391, 0.013, 24.967], [-6.26, -1.853, 24.967], [-8.383, -1.154, 24.967], [-10.506, -0.454, 24.967], [-12.629, 0.246, 24.967], [-14.752, 0.946, 24.967], [-16.875, 1.645, 24.967], [-4.744, -0.221, 24.967], [-6.867, 0.479, 24.967], [-8.99, 1.179, 24.967], [-11.113, 1.878, 24.967], [-13.236, 2.578, 24.967], [-15.359, 3.278, 24.967], [-10.81, -6.751, 24.967], [-12.932, -6.051, 24.967], [-5.351, 2.112, 24.967], [-7.474, 2.811, 24.967], [-9.596, 3.511, 24.967], [-11.719, 4.21, 24.967], [-4.138, -2.553, 24.967], [-15.662, -3.019, 24.967], [-17.785, -2.32, 24.967], [-10.203, 5.843, 24.967], [-2.621, -0.92, 24.967]]}, "notes_on_the_results": {"warnings": ["The ceramic's top, from which the height is taken, is at its highest O, and 0.22 Å above the bare face's. Of the atoms in its outer 1 Å, 3 of 10 O have risen by 0.20 to 0.23 Å and 6 of 10 O have sunk by 0.14 to 0.39 Å. The rest have kept their heights within 0.1 Å.", "By PET-MAD's energies of known phases, these two would react, by 0.25 eV an atom. This is their contact before any new phase has grown."]}, "run_times": ["search of a film's placings with PET-MAD (256 atoms): 420 s on 16 vCPUs (AMD EPYC).", "r²SCAN+rVV10 relaxation of a slab, 5 runs (128 to 256 atoms): 113 to 1,500 s each on 16 vCPUs (AMD EPYC, Intel Xeon).", "r²SCAN+rVV10 levels of a slab (256 atoms): 203 s on 16 vCPUs (Intel Xeon)."]}